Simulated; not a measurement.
{"formula": "Rb3CuMg2Cl9", "space_group": "C2/m", "property": "magnetic ground state among collinear orders", "method": {"name": "r²SCAN+rVV10", "program": "dft", "known_error": "On insulators without a U in our tests, it told rightly whether a magnet has a net moment or is an antiferromagnet in 124 of 135, missed measured ordered moments by 0.4 μB on average, and gave an order to 9 of 22 that really have none. Its competing phases and elements may have used any of our builds. Put on one zero, their energies agreed within 0.13 meV per atom in nine of ten, but about one magnetic run in fifty ended in another state."}, "notes": ["The moments are spins alone, and a site's is that within a sphere whose radius is about 0.4 of its atom's shortest bond.", "A label such as Cl3 counts that element's sites, in the structure's order.", "Without a U, the gap in r²SCAN+rVV10 of a compound with moments on an open d shell can be several times too narrow."], "caution": "Some of these results are doubtful; see the notes after them.", "values": {"magnetic_order": "antiferromagnetic", "kind_of_order_is_decided_in_this_method": true, "net_moment_μB_per_formula_unit": 0.0, "site_moments_μB": {"Cu": [0.61, -0.61], "Cl3": [0.07, -0.07]}, "list_of_orders_from_another_structure_or_filling": [{"order": "parallel spins", "energy_meV_per_magnetic_atom": 0}, {"order": "spins opposed in none of the Cu–Cu pairs at 6.97 Å and all at 8.56 Å", "energy_meV_per_magnetic_atom": 0.9}, {"order": "spins opposed in 1/3 of the Cu–Cu pairs at 6.97 Å and none at 8.56 Å", "energy_meV_per_magnetic_atom": 19.6}, {"order": "spins opposed in 2/3 of the Cu–Cu pairs at 6.97 Å and all at 8.56 Å", "energy_meV_per_magnetic_atom": 36}, {"order": "the ground state's order (spins opposed in 2/3 of the Cu–Cu pairs at 6.97 Å and none at 8.56 Å)", "energy_meV_per_magnetic_atom": 36}]}, "structure": {"cell": {"a": 12.05, "b": 7.031, "c": 8.555, "beta": 91.39}, "sites": [["Rb", "2a", 0, 0, 0], ["Rb", "4i", 0.3385, 0, 0.3333], ["Cu", "2c", 0, 0, 0.5], ["Mg", "4i", 0.3326, 0, 0.8314], ["Cl", "2b", 0, 0.5, 0], ["Cl", "4e", 0.25, 0.25, 0], ["Cl", "4i", 0.1481, 0, 0.6696], ["Cl", "8j", 0.0933, 0.2513, 0.3388]], "relaxed_in": "r²SCAN+rVV10", "starting_structure": "a calculated one from the Alexandria database"}, "ground_state": {"method": "r²SCAN+rVV10", "program": "dft", "energy_above_hull_meV_per_atom": 32}, "notes_on_the_results": {"notes": ["By their coarse meshes of k-points, the list's energies can be several meV off.", "The runs in the list of orders had another structure, spin state or filling of the orbitals than the ground state, so their energies don't measure the coupling of its spins.", "The crystal's relaxation began in space group P-3m1 with 15 atoms in the primitive cell, and didn't keep that symmetry.", "Spins are opposed in all of the Cu–Cu pairs at 6.98 Å and in none at 7.03 Å. The spins form alternating (100) layers, 6.0 Å apart. With its spins parallel, the net moment is 1.00 μB per formula unit, which counts the spin outside the spheres too.", "This is the lowest state found from eight collinear starts. The list's distances and energies, per Cu, are from rougher runs with fewer k-points, on the structure to which parallel spins first relaxed. With the two compared states relaxed and with the full k-points, this state lies 4.3 meV per Cu below parallel spins. The list leaves out the state without moments, which lies at +205.", "This order ends lower than in the list, after a relaxation that strains the crystal by up to 1.4% and shifts atoms by up to 0.21 Å.", "Parallel spins gain 95 meV per Cu on leaving the crystal's symmetry, under which the electrons share a degenerate level's orbitals equally. That comes from filling some of those orbitals rather than others, together with the distortion, and mostly from the filling if the atoms hardly move. The comparison of the orders allows for it."]}}